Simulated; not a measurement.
{"formula": "AuSiAs", "space_group": "C2", "property": "large polarons", "method": {"name": "r²SCAN, by Fröhlich's model and Feynman's solution of it, from the band masses, the Born charges and the vibrations at Γ", "program": "dft", "known_error": "In our tests on six simple semiconductors and halides, the electrons' coupling lay within 20% of the value that follows from measurements in five (listed by Devreese, arXiv:cond-mat/0004497) and was half of it in CuCl (whose measured phonon we took from memory), and holes, edges of d or f bands and compounds of Pb, Bi or Po weren't tested."}, "notes": ["Spin–orbit coupling is left out. Where an edge is made of the levels of Au or As, other than s levels, it can change that carrier's mass severalfold, and the other values change with the mass.", "Masses are in electron masses, at the polar phonons' energy from each band edge, and α is the Fröhlich coupling. The model leaves out short-range forces, which can trap a carrier whatever its α.", "Here k is in the reciprocal vectors of the cell that is given."], "caution": "Some of these results are doubtful; see the notes after them.", "values": {"electron_frohlich_coupling": null, "electron_polaron_binding_meV": null, "electron_polaron_mass_m_e": null, "hole_frohlich_coupling": 0.07, "hole_polaron_binding_meV": 1.5, "hole_polaron_mass_m_e": 0.22, "mean_longitudinal_polar_phonon_meV": 22}, "structure": {"cell": {"a": 7.409, "b": 6.152, "c": 6.238, "beta": 119.1}, "sites": [["Au", "4c", 0.2497, 0, 0.2624], ["Si", "4c", 0.1812, 0.8664, 0.5776], ["As", "4c", 0.1881, 0.618, 0.0882]], "relaxed_in": "r²SCAN", "starting_structure": "a guess, made by putting other elements into another crystal's structure, and relaxing or resizing it with learned potentials"}, "ground_state": {"method": "r²SCAN", "program": "dft", "energy_above_hull_meV_per_atom": 46, "magnetic_order": "none"}, "notes_on_the_results": {"notes": ["ε∞ is 19.13 and ε₀ is 20.9, and 1/ε∞ − 1/ε₀, as a mean over directions, is 0.00447. The longitudinal polar modes that screen most lie between 9 and 46 meV. One mean stands for them only roughly.", "Electrons, at a point near k = (0.48, 0.3, −0.69): the conductivity mass is 0.36, and α uses ⟨√m⟩² = 0.38. Summed over the polar modes, α is 0.07, and with a mean phonon of 21 meV the length √(ħ/2mω) is 21.7 Å. The polaron is bound by 1.6 meV, and its mass is 0.37. None of these numbers for the electrons counts as a value, since in r²SCAN another valley at a point near k = (0.52, 0, −0.66), or a flat stretch of the band, lies within 0.05 eV of their edge, and the model leaves that out.", "Holes, at a point near k = (0.62, 0, −0.32): the conductivity mass is 0.22, and α uses ⟨√m⟩² = 0.30. Summed over the polar modes, α is 0.07, and with a mean phonon of 21 meV the length √(ħ/2mω) is 24.7 Å. The polaron is bound by 1.5 meV, and its mass is 0.22. With the band's anisotropy, the coupling is taken to add to the polaron's mass as α = 0.09 would in a round band. By direction and band, the masses run from about 0.092 to 1.5 or more, so one mass stands for them only roughly. Another valley at a point near k = (0.46, 0.48, −0.45), 0.11 eV further from the gap, is left out.", "With so narrow a calculated gap, ε∞ and a light band's mass can be far off, and the polarons' values with them.", "The remaining notes are on the crystal's structure and ground state.", "The crystal lies 46 meV per atom above another structure of this formula, one from our own calculations in space group Cc.", "At its size, the gap in r²SCAN is typically 20 to 40% too narrow, by our tests, and can be under half the real one."]}, "run_times": {"this_property": ["r²SCAN DFPT Γ-point phonons, permittivity and Born charges with their ground state (6 atoms, 175 k-points, further k-points of its own for the field's response): 63 s on 16 vCPUs (AMD EPYC).", "r²SCAN single point with band energies (6 atoms, 175 k-points, bands at 393 k-points): 13 s on 16 vCPUs (AMD EPYC).", "r²SCAN single point with band energies, 8 runs (6 atoms, 175 k-points): from 11 s (bands at 1 k-point) to 34 s (bands at 197 k-points) on 4 vCPUs (AMD EPYC), summing to 2.1 min.", "Together these used 29 vCPU-minutes."]}}